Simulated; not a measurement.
{"fragment": "CH3NCH2", "formula": "C2H5N", "face": "Cu(111)", "about": "Part of a network of reactions for the thermal atomic layer deposition of Cu on itself. The slab was cut from the crystal at rev-vdW-DF2's lattice (a = 3.608 Å), and is 6.2 Å thick, with its lowest 50% of atoms held. In rev-vdW-DF2's tests of this slab with Cl, CO and an adatom, a finer k-mesh than the energies' moved an energy of adsorption by up to 0.02 eV (1.4%), a wider cell (where the site was the same) by 0.03 eV (2.2%), and more held layers by 0.04 eV (3.0%), where the percentages are of those energies' mean size.", "method": "Plane-wave PAW DFT. rev-vdW-DF2 made the structures and vibrations, from starts that learned potentials proposed, and r²SCAN+rVV10, optB88-vdW and RPBE are single points on those structures. optB88-vdW is close kin to rev-vdW-DF2, so their agreement shows little, and RPBE has no dispersion, so it binds large fragments too weakly. A star marks what is adsorbed. Each fragment is alone in its cell on a clean face, where a film that grows is crowded and rough. Energies are electronic, with no zero-point energy unless they say so. The slab is Cu64, with its lowest 32 atoms held, in a cell of 0.90 nm² by 22.5 Å, with a dipole correction. Its k-mesh is 2×2 shifted for structures and 4×4 shifted for energies, which are extrapolated from a Gaussian smearing of 0.2 eV. Each energy had a search for lower electronic states. rev-vdW-DF2's also tested for a magnet, and the other methods have spin only where it found one. Free molecules and solids were relaxed in rev-vdW-DF2 too, in cells and meshes of their own, and each method has one cutoff for them and the slab. Atoms count as bonded within 1.22 times the sum of their covalent radii plus 0.1 Å, and hollows of different stacking aren't told apart. Wavenumbers are with the slab held still, so by the reduced mass the stretch of a bond to one of its atoms is too low, by up to about half where that atom is much the lighter.", "search": "The learned potential PET-MAD relaxed 112 starts, which were made by docking it at random sites. It then tried 64 changes to the lowest. Another learned potential relaxed 144 more starts. DFT relaxed 5 of the proposed structures.", "known_errors": ["Against 9 binding energies of H, O and small molecules on Ru, Rh and Ir, derived from measurements, the mean absolute error was 0.33 eV (29% of the mean size) in rev-vdW-DF2, 0.49 (43%) in r²SCAN+rVV10, 0.33 (29%) in optB88-vdW and 0.29 (25%) in RPBE. In rev-vdW-DF2, all of them were too strong. RPBE's error is mostly that of NH₃ and two alkanes, which it binds too weakly or not at all. In rev-vdW-DF2, 7 differences between them of over 0.2 eV (0.61 on average) were 25% off, and 100% had the right sign. So rev-vdW-DF2 missed our pass mark (0.2 eV and 25%, with differences under 50% off and 85% right in sign). Trends between faces are barely tested. No measured case had a halogen, a precursor or a large ligand, or was on Mo or a compound.", "A random 75 early fragments were searched again, about three times as hard and from another seed. In rev-vdW-DF2 that found a state over 0.1 eV lower (3% of a mean formation energy) in 6 of them, by at most 0.8 eV. The larger ones among them had had about 50 to 65 starts on PET-MAD, where later ones have 112."], "adsorption_energy_eV": {"reaction": "CH3NCH2(g) → CH3NCH2*", "rev-vdW-DF2": -0.78, "r²SCAN+rVV10": -0.98, "optB88-vdW": -0.83, "RPBE": -0.04, "range": "0.94 eV, 143% of their mean size (0.20 eV without RPBE)", "signs": "agree"}, "formation_energy_eV": {"reaction": "2 CH4(g) + NH3(g) → CH3NCH2* + 3 H2(g)", "rev-vdW-DF2": 2.33, "r²SCAN+rVV10": 2.51, "optB88-vdW": 2.22, "RPBE": 3.28, "range": "1.06 eV, 41% of their mean size (0.29 eV without RPBE)", "signs": "agree"}, "desorption": {"about": "Whole, by detailed balance with an ideal gas, assuming that every collision sticks with no barrier, on 15 sites a nm². It may react sooner. The adsorbate's atoms vibrate harmonically on a rigid slab, with imaginary modes and those under 50 cm⁻¹ raised to that, which understates the entropy of what is loosely bound.", "°C": [200, 300, 400], "rev-vdW-DF2_zero_point_change_on_adsorbing_eV": 0.05, "free_energy_of_adsorption_at_10_Pa_eV": {"rev-vdW-DF2": [0.45, 0.69, 0.93], "r²SCAN+rVV10": [0.25, 0.49, 0.73], "optB88-vdW": [0.4, 0.64, 0.88]}, "log10_rate_constant_per_s": {"rev-vdW-DF2": [8.9, 10.2, 11.0], "r²SCAN+rVV10": [6.8, 8.4, 9.5], "optB88-vdW": [8.4, 9.7, 10.6], "range": [2.1, 1.8, 1.5]}, "unbound_at_this_structure_or_too_weakly_bound_for_a_rate_in": ["RPBE"]}, "in_rev-vdW-DF2": {"bonded": "N to 1 Cu", "bonds_to_the_slab_Å": {"N4–Cu(s)": [2.07]}, "own_bonds_Å": {"C1–H2": 1.1, "C1–H3": 1.1, "C1–N4": 1.28, "N4–C5": 1.46, "C5–H6": 1.1, "C5–H7": 1.1, "C5–H8": 1.1}, "bader_charge_e": 0.05, "bader_charges_e": {"C1": 0.67, "H2": 0.04, "H3": 0.07, "N4": -1.13, "C5": 0.31, "H6": 0.04, "H7": 0.01, "H8": 0.04}, "work_function_eV": {"clean": 5.02, "with_it": 3.79}, "d_band_centre_of_the_bonded_atoms_when_clean_eV": -2.44, "largest_move_of_a_slab_atom_Å": 0.2, "wavenumbers_cm-1": "42 54 74 175 201 210 273 516 643 926 1008 1084 1099 1212 1378 1408 1409 1444 1640 2909 2949 2982 2991 3056", "poses_and_their_eV_above_it_on_the_structures_mesh": [["N to 1 Cu", 0.0], ["C to 1 Cu; N to 2 Cu", 0.51]], "structure_Å": "C1 0.00 0.00 2.96; H2 -0.02 -0.01 4.06; H3 0.84 0.48 2.45; N4 -0.94 -0.53 2.27; C5 -2.05 -1.15 2.98; H6 -2.99 -0.66 2.67; H7 -1.93 -1.09 4.07; H8 -2.12 -2.21 2.67; Cu(s) -0.96 -0.54 0.20"}, "run_times": ["a search for a fragment's poses with the learned potential PET-MAD (72 atoms): 488 s on 16 vCPUs (AMD EPYC).", "relaxations with a learned potential, and not DFT (72 atoms): 23 s on one shared H100.", "rev-vdW-DF2 relaxation of a slab, 6 runs (64 to 72 atoms): 33 to 617 s each on 16 vCPUs (AMD EPYC, Intel Xeon).", "rev-vdW-DF2 single point on a slab, with a search for lower electronic states, 3 runs (64 to 72 atoms): 61 to 465 s each on 16 vCPUs (AMD EPYC, Intel Xeon).", "r²SCAN+rVV10 single point on a slab, with a search for lower electronic states, 2 runs (64 to 72 atoms): 156 to 302 s each on 16 vCPUs (AMD EPYC, Intel Xeon).", "optB88-vdW single point on a slab, with a search for lower electronic states, 2 runs (64 to 72 atoms): 51 to 68 s each on 16 vCPUs (AMD EPYC).", "RPBE single point on a slab, with a search for lower electronic states, 2 runs (64 to 72 atoms): 41 to 42 s each on 16 vCPUs (AMD EPYC).", "rev-vdW-DF2 force constants of an adsorbate by finite differences in the DFT code, 2 runs (72 atoms): 418 to 441 s each on 16 vCPUs (AMD EPYC, Intel Xeon)."]}